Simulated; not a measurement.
{"formula": "GeS2", "space_group": "Fdd2", "property": "surface energy and band edges", "of": {"face": "(0 1 0)", "terminations": ["half a plane of S, with Ge at 0.48 Å beneath it as cut", "half a plane of S, with S at 1.19 Å and Ge at 2.05 Å beneath it as cut"]}, "method": {"name": "r²SCAN+rVV10 on a slab", "program": "dft"}, "notes": ["The cut leaves half of one plane on each side, and a face that ends in a whole plane can have very different values.", "The cut breaks 4.9 Ge–S (2.22 to 2.23 Å) bonds per nm², for the two new faces together.", "The slab's two sides differ, so its energy and stress are their means, and any pair of numbers is in the order of the terminations.", "The slab is bare and stoichiometric. A learned potential (PET-OMat) chose its cut and starting positions, from which r²SCAN+rVV10 relaxed it, with its middle held.", "The remaining notes are on the crystal's structure and ground state.", "The gap in r²SCAN+rVV10 is typically 20 to 30% too narrow, by our tests."], "caution": "Some of these results are doubtful; see the notes after them.", "structure": {"cell": {"a": 11.762, "b": 22.525, "c": 6.885}, "sites": [["Ge", "8a", 0, 0, 0], ["Ge", "16b", 0.1243, 0.1124, 0.2664], ["S", "16b", 0.0497, 0.4258, 0.3032], ["S", "16b", 0.0595, 0.3716, 0.8174], ["S", "16b", 0.0907, 0.2712, 0.4115]], "relaxed_in": "r²SCAN+rVV10", "starting_structure": "a calculated one from the Materials Project", "slab": {"atoms": 108, "thickness_A": 33.8, "surface_cell": {"a": 6.81, "b": 11.88, "gamma": 89.3}}}, "values": {"mean_surface_energy_J_per_m2": null, "ionisation_energy_eV": null, "electron_affinity_eV": null}, "ground_state": {"method": "r²SCAN+rVV10", "program": "dft", "energy_above_hull_meV_per_atom": 6, "magnetic_order": "none"}, "notes_on_the_results": {"notes": ["More than 3.5 Å below the face, neighbouring atoms move 0.6 Å against each other as the slab relaxes, so it may no longer be a piece of this crystal. So its figures are unreliable, and none is given as a value.", "The remaining notes are on the crystal's structure and ground state.", "The crystal's relaxation began in space group P1 with 18 atoms in the primitive cell, and ended within 0.03 Å of the higher symmetry of space group Fdd2.", "The crystal lies 6 meV per atom above another structure of this formula, a measured one (COD 1528803) in space group I-42d."], "on_the_method": {"known_error": "None applies, since it gives no value."}}, "run_times": {"this_property": ["The learned potential PET-OMat, first guess at the structure, which DFT may not use (18 atoms): 10 s on 4 vCPUs (AMD EPYC).", "The learned potential PET-OMat, screening and relaxations of candidate slabs, 4 runs (at most 128 atoms): from 73 s (1 face) to 9.4 min (13 faces) on 16 vCPUs (AMD EPYC), summing to 16 min.", "r²SCAN+rVV10 single point, 28 runs: from 7 s (18 atoms, 30 k-points) to 9.9 min (108 atoms, 25 k-points, cell with vacuum) on 16 vCPUs (Intel Xeon), summing to 59 min.", "r²SCAN+rVV10 relaxation in a fixed cell, 6 runs (cell with vacuum): from 61 s (54 atoms, 6 k-points, 8 steps) to 4.8 min (108 atoms, 6 k-points, 10 steps) on 16 vCPUs (Intel Xeon), summing to 16 min.", "r²SCAN+rVV10 single point with band energies, 4 runs: from 9 s (18 atoms, 24 k-points, bands at 1 k-point) to 4.5 min (108 atoms, 6 k-points, bands at 17 k-points, cell with vacuum) on 16 vCPUs (Intel Xeon), summing to 11 min.", "r²SCAN+rVV10 single point with band energies (18 atoms, 18 k-points, bands at 1 k-point): 31 s on 4 vCPUs (Intel Xeon).", "HSE06 single point with band energies (18 atoms, 24 k-points, bands at 4 k-points): 48 s on 32 vCPUs (Intel Xeon).", "HSE06 single point, 2 runs (4 k-points, cell with vacuum): 64 s (36 atoms) and 6.5 min (72 atoms) on 16 vCPUs (Intel Xeon).", "Together these used 30 vCPU-hours.", "These runs were for 5 cuts of its faces together."]}}